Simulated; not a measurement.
{"material": "Fm-3m VN(100) on I4/mcm CuAl₂(101)", "family": "joints between two conductors", "design": {"substrate": "CuAl2", "film": "VN", "fit": 1}, "method": "One abrupt interface between two stoichiometric slabs in vacuum, at 0 K, with the film strained to the substrate. Indices are on the axes of each space group's standard setting. Each crystal was relaxed beforehand in r²SCAN+rVV10 in VASP. The learned potential PET-MAD ranked its faces and endings, and with D3 chose the arrangement, and but for magnetic metals and some other magnets set the film's thinning and inner displacements and each slab's far face, which DFT holds as they are. r²SCAN+rVV10 in our DFT code (PAW, 480 eV, dipole correction) relaxed up to 6 Å on each side of the interface, and the same atoms of each slab alone, for up to three pairs of endings. The values are those of the pair with the highest work of separation less the cost of its two cuts, which is the potential's less what the bare slabs gain in DFT.", "check_against_measurements": {"summary": "The works were compared with published values for 30 pairs. The 6 pairs of solid elements, whose values rest on estimated surface energies, were 0.27 J/m² off (root mean square), but the 24 of a metal on a carbide, nitride or boride, mostly measured as liquid drops and then raised by 28% (the median by which the solid metals' calculated surface energies exceed their liquids' measured surface tensions), were 1.3 J/m² too high on average, and their differences hardly beat predicting none (1.15 against 1.26 J/m²). The work functions of 41 faces, nearly all of elements, were 0.31 eV off, and 0.11 eV too low on average. Works between other compounds, and the distance, are unchecked. About a fifth of the library was added after this comparison: most of its magnets, ordered alloys and semimetals, every crystal of over 24 atoms, and those with Pr, Nd or a noble gas.", "properties": {"work of separation": {"bar": "missed, with an error in a change of 1.18 J/m², against a bar of 0.45 and 1.44 for predicting no change", "least_change_taken_as_resolved": "1.45 J/m²"}, "contact potential": {"bar": "missed, with an error in a change of 0.41 eV, against a bar of 0.30 and 0.82 for predicting no change", "least_change_taken_as_resolved": "0.45 eV"}}}, "warnings": ["VN is taken to have no magnetic order, and so has no spin here, whether or not r²SCAN would give it a moment.", "Nothing tests how far the two crystals would react in time, or whether this interface could be grown. Other faces, endings or oxygen contents can give very different values."], "substrate": {"formula": "CuAl2", "space_group": "I4/mcm", "lattice_lengths_A": [5.99, 5.99, 4.791], "face": "(101)", "cells_in_the_ending": 1, "outer_planes_before_relaxing": "Al, Cu at 0.3 Å, Al at 0.7 Å, Al at 1.9 Å", "on_the_relaxed_bare_face": "each element's outermost atom lies at a depth of 0.0 Å for Al and 0.3 Å for Cu", "bare_work_function_eV": 4.67}, "film": {"formula": "VN", "space_group": "Fm-3m", "lattice_lengths_A": [4.099, 4.099, 4.099], "face": "(100)", "cells_in_the_ending": 1, "outer_planes_before_relaxing": "VN, VN at 2.0 Å", "on_the_relaxed_bare_face": "each element's outermost atom lies at a depth of 0.0 Å for N and 0.3 Å for V", "note": "The lattice lengths are the unstrained crystal's, and the bare levels the strained film's.", "bare_work_function_eV": 3.62}, "fit": "8 cells of VN(100) on 3 of CuAl₂(101), with [01-1] along [010], in 68.9 Å² and 159 atoms; the film is strained by +3.3% and −0.8% in the plane and −0.5% along its normal", "values": {"work_of_separation_J_per_m2": 1.68, "shortest_distance_across_A": 1.9, "contact_potential_eV": -1.04}, "standard_errors": {}, "definitions": {"work_of_separation_J_per_m2": "The energy to part the interface into two relaxed slabs, with the film still strained.", "shortest_distance_across_A": "The shortest distance between an atom of the substrate and one of the film.", "contact_potential_eV": "The film's work function less the substrate's, on the bare faces that join."}, "search": ["the learned potential PET-MAD, with D3's dispersion, relaxed 32 placings, and has a work of separation of 1.87 J/m² for this one", "CuAl₂ ends, before relaxing and in one cell of its face, in Al, Cu at 0.3 Å, Al at 0.7 Å, Al at 1.9 Å", "VN ends, before relaxing and in one cell of its face, in VN, VN at 2.0 Å"], "other_endings": [], "bonding": "shortest distance across 1.90 Å (N–Al, the film's atom first); contacts within 1.17 times their covalent radii and 0.7 Å of both atoms' shortest: N–Al 5.8 per nm² at 1.90–2.00 Å, N–Cu 2.9 per nm² at 2.09–2.12 Å, V–Cu 4.4 per nm² at 2.58–2.66 Å, V–Al 4.4 per nm² at 2.65–3.02 Å", "structure": {"cell_A": [[-3.687, 4.721, 0.0], [-7.225, -9.442, 0.0], [0.0, 0.0, 38.4]], "symbols": "Al Cu Al Al Cu Al Al Cu Al Al Cu Al Al Cu Al Al Cu Al Al Cu Al Al Cu Al Al Cu Al Al Cu Al Al Cu Al Al Cu Al Al Cu Al Al Cu Al Al Cu Al Al Cu Al Al Cu Al Al Cu Al Al Cu Al Al Cu Al Al Cu Al V N V N V N V N V N V N V N V N V N V N V N V N V N V N V N V N V N V N V N V N V N V N V N V N V N V N V N V N V N V N V N V N V N V N V N V N V N V N V N V N V N V N V N V N V N V N V N V N", "substrate_atoms": 63, "positions_from_the_learned_potential_A": [[-3.91, -0.97, 7.28], [-4.27, -3.36, 7.48], [-5.5, 1.98, 7.85], [-1.89, -0.26, 9.04], [-5.53, -4.36, 9.4], [-4.34, -2.16, 9.76], [-5.65, 1.95, 10.91], [-0.71, -0.56, 11.27], [-4.32, -4.61, 11.6], [-4.35, -2.19, 12.78], [-1.92, -1.5, 13.12], [-5.52, 0.7, 13.46], [-4.35, -4.61, 14.6], [-3.1, -2.39, 14.99], [-4.35, 3.02, 15.33], [-5.59, 0.6, 16.3], [-4.32, -3.38, 16.85], [-2.99, -1.12, 17.22], [-4.51, 3.06, 18.86], [-5.64, -4.41, 18.83], [-3.11, -3.3, 18.93], [-9.95, -5.69, 7.28], [-3.09, 1.37, 7.48], [-7.86, -7.47, 7.85], [-7.94, -4.98, 9.04], [-4.35, 0.36, 9.4], [-3.16, 2.56, 9.76], [-8.01, -7.49, 10.91], [-6.76, -5.28, 11.27], [-3.14, 0.11, 11.6], [-3.17, 2.53, 12.78], [-7.96, -6.22, 13.12], [-0.66, 0.7, 13.46], [-3.17, 0.11, 14.6], [-1.92, 2.3, 15.0], [-6.71, -6.5, 15.31], [-0.68, 0.69, 16.57], [-3.17, 1.34, 16.78], [-9.33, -5.88, 17.26], [-6.89, -6.46, 18.13], [-4.56, 0.5, 18.46], [-2.15, 1.21, 18.97], [-5.09, -5.69, 7.28], [-9.14, -3.36, 7.48], [-6.68, -2.74, 7.85], [-6.76, -0.26, 9.04], [-10.4, -4.36, 9.4], [-5.52, -6.88, 9.76], [-6.83, -2.77, 10.91], [-5.58, -0.56, 11.27], [-9.19, -4.61, 11.6], [-5.53, -6.91, 12.78], [-6.78, -1.5, 13.12], [-6.7, -4.03, 13.46], [-9.23, -4.64, 14.66], [-7.99, -2.47, 14.98], [-5.56, -1.87, 15.28], [-6.74, -4.1, 16.54], [-9.16, -3.41, 16.89], [-8.01, -1.08, 17.08], [-5.56, -1.71, 18.14], [-10.37, -4.18, 18.85], [-7.78, -2.95, 18.92], [-2.78, 0.83, 30.89], [-2.56, 2.9, 31.12], [-0.72, 0.53, 29.09], [-2.78, 0.83, 28.99], [-2.78, 0.83, 26.97], [-0.73, 0.54, 26.97], [-0.91, 0.8, 25.06], [-2.86, 0.85, 24.92], [-2.89, 0.79, 22.79], [-0.84, 0.71, 22.98], [-0.77, 0.4, 21.05], [-2.77, 0.94, 20.81], [-4.62, 3.19, 30.89], [-0.72, 0.54, 31.12], [-2.57, 2.89, 29.09], [-4.62, 3.19, 28.99], [-4.63, 3.19, 26.97], [-2.57, 2.9, 26.97], [-2.74, 2.92, 25.02], [-4.73, 3.32, 24.93], [-4.61, 3.38, 22.86], [-2.63, 2.94, 22.95], [-2.54, 3.16, 21.03], [-4.67, 3.17, 20.83], [-5.05, -0.94, 30.89], [-4.83, 1.13, 31.12], [-2.99, -1.24, 29.09], [-5.04, -0.94, 28.99], [-5.05, -0.94, 26.97], [-3.0, -1.24, 26.97], [-3.17, -1.28, 25.03], [-5.14, -0.82, 24.92], [-5.12, -0.85, 22.85], [-3.04, -1.22, 22.92], [-3.13, -1.06, 20.98], [-5.11, -0.93, 20.76], [-3.2, -3.3, 30.89], [-2.99, -1.23, 31.12], [-4.83, 1.12, 29.09], [-3.2, -3.3, 28.99], [-3.21, -3.3, 26.97], [-4.84, 1.13, 26.97], [-4.8, 1.32, 25.04], [-3.21, -3.29, 24.92], [-3.14, -3.34, 22.79], [-4.86, 1.23, 22.94], [-4.88, 1.03, 20.97], [-3.27, -3.24, 20.82], [-7.32, -2.71, 30.89], [-7.1, -0.64, 31.12], [-5.26, -3.01, 29.09], [-7.31, -2.71, 28.99], [-7.32, -2.71, 26.97], [-5.26, -3.01, 26.97], [-5.17, -2.83, 25.03], [-7.32, -2.61, 24.91], [-7.29, -2.6, 22.79], [-5.27, -2.93, 22.94], [-5.54, -2.82, 21.0], [-7.55, -2.58, 20.79], [-5.47, -5.07, 30.89], [-5.26, -3.0, 31.12], [-7.1, -0.65, 29.09], [-5.47, -5.07, 28.99], [-5.48, -5.07, 26.97], [-7.11, -0.64, 26.97], [-7.3, -0.61, 25.04], [-5.59, -4.93, 24.94], [-5.67, -5.02, 22.88], [-7.21, -0.57, 22.93], [-7.05, -0.6, 21.01], [-5.55, -4.9, 20.85], [-9.58, -4.48, 30.89], [-5.68, -7.13, 31.12], [-7.52, -4.78, 29.09], [-9.58, -4.48, 28.99], [-9.59, -4.48, 26.97], [-7.53, -4.78, 26.97], [-7.75, -4.5, 25.07], [-9.72, -4.38, 24.94], [-9.77, -4.44, 22.88], [-7.67, -4.61, 22.98], [-7.62, -4.71, 21.03], [-9.68, -4.32, 20.82], [-7.74, -6.84, 30.89], [-7.52, -4.77, 31.12], [-5.68, -7.14, 29.09], [-7.74, -6.84, 28.99], [-7.74, -6.84, 26.97], [-5.69, -7.14, 26.97], [-5.69, -6.96, 25.02], [-7.8, -6.68, 24.95], [-7.75, -6.62, 22.89], [-5.75, -7.07, 22.94], [-5.99, -6.81, 21.01], [-7.87, -6.7, 20.85]], "relaxed_positions_A": [[-3.91, -0.97, 7.28], [-4.27, -3.36, 7.48], [-5.5, 1.98, 7.85], [-1.89, -0.26, 9.04], [-5.53, -4.36, 9.4], [-4.34, -2.16, 9.76], [-5.65, 1.95, 10.91], [-0.71, -0.56, 11.27], [-4.32, -4.61, 11.6], [-4.35, -2.19, 12.78], [-1.92, -1.5, 13.12], [-5.52, 0.7, 13.46], [-4.35, -4.61, 14.62], [-3.09, -2.39, 15.02], [-4.34, 3.02, 15.36], [-5.53, 0.64, 16.36], [-4.27, -3.37, 16.88], [-2.91, -1.14, 17.26], [-4.38, 3.02, 18.81], [-5.53, -4.38, 18.87], [-2.99, -3.44, 18.97], [-9.95, -5.69, 7.28], [-3.09, 1.37, 7.48], [-7.86, -7.47, 7.85], [-7.94, -4.98, 9.04], [-4.35, 0.36, 9.4], [-3.16, 2.56, 9.76], [-8.01, -7.49, 10.91], [-6.76, -5.28, 11.27], [-3.14, 0.11, 11.6], [-3.17, 2.53, 12.78], [-7.96, -6.22, 13.12], [-0.66, 0.7, 13.46], [-3.17, 0.12, 14.6], [-1.9, 2.31, 15.0], [-6.69, -6.48, 15.34], [-0.62, 0.69, 16.57], [-3.09, 1.36, 16.79], [-9.2, -5.85, 17.24], [-6.79, -6.43, 18.21], [-4.4, 0.48, 18.49], [-1.95, 1.35, 18.94], [-5.09, -5.69, 7.28], [-9.14, -3.36, 7.48], [-6.68, -2.74, 7.85], [-6.76, -0.26, 9.04], [-10.4, -4.36, 9.4], [-5.52, -6.88, 9.76], [-6.83, -2.77, 10.91], [-5.58, -0.56, 11.27], [-9.19, -4.61, 11.6], [-5.53, -6.91, 12.78], [-6.78, -1.5, 13.12], [-6.7, -4.03, 13.46], [-9.22, -4.61, 14.64], [-7.97, -2.44, 14.99], [-5.54, -1.82, 15.33], [-6.69, -4.09, 16.56], [-9.11, -3.38, 16.88], [-7.85, -1.09, 17.12], [-5.44, -1.72, 18.32], [-10.31, -4.16, 18.87], [-7.74, -3.03, 18.93], [-2.78, 0.88, 30.94], [-2.57, 2.95, 31.17], [-0.73, 0.58, 29.14], [-2.78, 0.88, 29.05], [-2.79, 0.88, 27.03], [-0.73, 0.59, 27.03], [-0.86, 0.7, 25.08], [-2.78, 0.78, 24.96], [-2.79, 0.76, 22.83], [-0.77, 0.69, 23.02], [-0.77, 0.37, 21.1], [-2.71, 0.89, 20.73], [-4.63, 3.24, 30.94], [-0.72, 0.59, 31.17], [-2.57, 2.94, 29.14], [-4.62, 3.24, 29.05], [-4.63, 3.24, 27.03], [-2.58, 2.95, 27.03], [-2.64, 2.83, 25.06], [-4.65, 3.25, 24.98], [-4.54, 3.35, 22.88], [-2.54, 2.89, 23.0], [-2.47, 3.1, 21.08], [-4.55, 3.1, 20.79], [-5.05, -0.89, 30.94], [-4.83, 1.18, 31.17], [-2.99, -1.19, 29.14], [-5.05, -0.89, 29.05], [-5.05, -0.89, 27.03], [-3.0, -1.18, 27.03], [-3.12, -1.41, 25.06], [-5.07, -0.85, 24.98], [-5.1, -0.88, 22.91], [-2.99, -1.26, 22.97], [-2.88, -1.14, 21.05], [-4.96, -1.03, 20.83], [-3.21, -3.25, 30.94], [-2.99, -1.18, 31.17], [-4.84, 1.17, 29.14], [-3.2, -3.25, 29.05], [-3.21, -3.25, 27.03], [-4.84, 1.18, 27.03], [-4.66, 1.22, 25.09], [-3.1, -3.39, 24.96], [-3.04, -3.42, 22.87], [-4.77, 1.18, 22.97], [-4.72, 0.9, 21.01], [-3.12, -3.33, 20.85], [-7.32, -2.66, 30.94], [-7.1, -0.59, 31.17], [-5.26, -2.96, 29.14], [-7.31, -2.66, 29.05], [-7.32, -2.66, 27.03], [-5.27, -2.95, 27.03], [-5.02, -2.87, 25.06], [-7.26, -2.66, 24.96], [-7.2, -2.66, 22.82], [-5.2, -2.99, 23.0], [-5.46, -2.89, 21.07], [-7.49, -2.68, 20.79], [-5.47, -5.02, 30.94], [-5.26, -2.95, 31.17], [-7.1, -0.6, 29.14], [-5.47, -5.02, 29.05], [-5.48, -5.02, 27.03], [-7.11, -0.59, 27.03], [-7.19, -0.73, 25.06], [-5.51, -4.99, 25.02], [-5.62, -5.08, 22.99], [-7.17, -0.63, 22.97], [-7.0, -0.72, 21.04], [-5.47, -4.98, 20.9], [-9.59, -4.43, 30.94], [-5.68, -7.08, 31.17], [-7.53, -4.73, 29.14], [-9.58, -4.43, 29.05], [-9.59, -4.43, 27.03], [-7.53, -4.72, 27.03], [-7.65, -4.53, 25.07], [-9.66, -4.44, 25.01], [-9.73, -4.48, 22.94], [-7.62, -4.62, 23.0], [-7.56, -4.8, 21.07], [-9.63, -4.38, 20.84], [-7.74, -6.79, 30.94], [-7.53, -4.72, 31.17], [-5.68, -7.09, 29.14], [-7.74, -6.79, 29.05], [-7.74, -6.79, 27.03], [-5.69, -7.08, 27.03], [-5.62, -7.05, 25.04], [-7.74, -6.74, 25.01], [-7.64, -6.63, 22.96], [-5.66, -7.13, 22.99], [-5.93, -6.92, 21.06], [-7.83, -6.8, 20.89]], "largest_force_eV_per_A": 0.088}, "run_times": ["structure search with the learned potential PET-MAD and D3 (159 atoms): 375 s on 16 vCPUs (AMD EPYC).", "r²SCAN+rVV10 relaxation of a slab in our DFT code, 3 runs (63 to 159 atoms): 70 to 1,821 s each on 16 vCPUs (AMD EPYC, Intel Xeon).", "r²SCAN+rVV10 single point of a slab in our DFT code, 3 runs (63 to 159 atoms): 51 to 477 s each on 16 vCPUs (AMD EPYC, Intel Xeon)."]}